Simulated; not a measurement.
{"formula": "PbLa2Br2", "space_group": "R-3m", "property": "orbital make-up of the electronic states", "method": {"name": "r²SCAN+rVV10, with Löwdin's projections of the states", "program": "our DFT code", "known_error": "In our tests on 61 crystals, our DFT code and VASP agreed within 0.05 eV on a centre and 1 point on a share nine times in ten, but another choice of orbitals often changes a share by 10 to 60% of itself, and typically moves a centre by 0.1 eV, or by 0.3 for an early metal's d and 0.7 for a metal's p."}, "notes": ["Our DFT code projects the states on free atoms' orbitals, made orthogonal by Löwdin's method, and our own script averages over energy, so counts and shares are approximate.", "A shell's centre is the mean energy of the middle 80% of its filled states, over all its element's atoms, and its marks are the means around their 10% and 90% points. Its count includes its share of the bonds, so a formally empty shell has one too.", "Energies are from the valence-band top, and states are counted down to −12 eV, or −17 for Pb 6s, Pb 6p, La 5d and Br 4p. A shell may have gaps between its marks, so its centre is a mean and needn't be a level. Weight in a distant band can pull a mark far out, and the centre too.", "The shares of the highest filled and the lowest empty state are means over any states that are degenerate with them. Those within 0.3 eV can differ, since a flatter band nearby can outweigh that state.", "The rest of the states lies in shells that aren't named, such as most elements' outer s, or in no orbital, as between the atoms. Most metals' empty p shells aren't projected on, so their neighbours' counts and shares take in part of that weight.", "The d shell of La is wide enough to take in part of the neighbours' states, so its weight in the filled states can be too high.", "The f shell of La is empty in the free atom, so its count is mixed in from other states, and its weight in the filled states depends much on the projection.", "r²SCAN puts the empty f levels of La too low, so their share of the lowest empty states can be too high.", "These states are calculated without spin–orbit coupling, which would split Br 4p and Pb 6p, and could mix or swap the make-up of the band edges.", "The remaining notes are on the crystal's structure and ground state.", "The ground state's two gaps alone don't show whether spin–orbit coupling has inverted the bands.", "Without spin–orbit coupling, the gap in r²SCAN+rVV10 of a compound of Pb, Bi or Po can be far wider than the real one, as it is in PbTe and Bi₂Te₃.", "With spin–orbit coupling a gap in r²SCAN+rVV10 is usually too narrow, unless the bands are inverted, so it needn't be nearer the real one than the gap without."], "caution": "The crystal's structure or ground state is in some doubt; see the notes after the results.", "values": {"filled_shells": {"Pb 6s": {"electrons_per_atom": 1.4, "centre_eV": -7.86, "lower_mark_eV": -8.1, "upper_mark_eV": -7.4}, "Pb 6p": {"electrons_per_atom": 3.0, "centre_eV": -0.91, "lower_mark_eV": -1.6, "upper_mark_eV": -0.3}, "La 5d": {"electrons_per_atom": 1.8, "centre_eV": null, "lower_mark_eV": null, "upper_mark_eV": -0.3}, "La 4f": {"electrons_per_atom": 0.2, "centre_eV": -1.49, "lower_mark_eV": -4.8, "upper_mark_eV": -0.2}, "Br 4p": {"electrons_per_atom": 5.3, "centre_eV": -4.5, "lower_mark_eV": -5.0, "upper_mark_eV": -4.0}}, "shares_within_0.3_eV_of_the_valence_band_top_percent": {"La 5d": 43, "Pb 6p": 43, "La 4f": 9, "Br 4p": 3, "the rest": 2}, "shares_within_0.3_eV_of_the_conduction_band_bottom_percent": {"La 5d": 84, "Br 4p": 5, "La 4f": 5, "Pb 6p": 2, "the rest": 3}, "shares_of_the_highest_filled_state_percent": {"Pb 6p": 41, "La 5d": 37, "La 4f": 14, "Br 4p": 7, "the rest": 1}, "shares_of_the_lowest_empty_state_percent": {"La 5d": 90, "Br 4p": 5, "La 4f": 1, "the rest": 4}}, "structure": {"cell": {"a": 4.571, "c": 29.759}, "sites": [["Pb", "3a", 0, 0, 0], ["La", "6c", 0, 0, 0.3953], ["Br", "6c", 0, 0, 0.2157]], "relaxed_in": "r²SCAN+rVV10", "starting_structure": "a calculated one from the Alexandria database"}, "ground_state": {"method": "r²SCAN+rVV10", "program": "our DFT code", "energy_above_hull_meV_per_atom": 19, "magnetic_order": "none"}, "notes_on_the_results": {"notes": ["Part of La 5d lies far down, among the s bands, which pull its lower mark down to −8.2 eV, and can pull its centre too, which comes out at −2.39 eV, so neither is given as a value.", "The remaining notes are on the crystal's structure and ground state.", "Another structure of this formula, one from OQMD in space group P-3m1, lies 8 meV per atom below the crystal."]}, "run_times": {"this_property": ["Our DFT code, r²SCAN+rVV10 single point with density of states (5 atoms, 8×8×8 k-mesh, 14×14×14 k-mesh for the density of states): 34 s on 16 vCPUs (Intel Xeon)."]}}